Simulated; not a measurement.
{"formula": "Pa2BeB10", "space_group": "Pbam", "property": "Bader charges", "method": {"name": "r²SCAN, with Bader's analysis of the density", "program": "our DFT code", "known_error": "In our tests on over 100 crystals, our DFT code's and VASP's mean charges of an element differed by 0.01 e in the median, and by about 0.3 e at most, in perchlorates, where our DFT code's match a calculation with all the electrons."}, "notes": ["Sites are numbered by element in the order of the structure's list, and are given only where an element's atoms differ by 0.05 e or more.", "A Bader charge is not an oxidation state: in a salt it's usually smaller, and in an alloy it also counts how the atoms share the space.", "Our own script averages the atoms' charges, and gives any maximum of the density on a bond between two like atoms of a non-metal or metalloid to those atoms.", "Electrons between the atoms, as in an electride, count as an atom's unless the density has a maximum there.", "The values leave out spin–orbit coupling.", "The remaining notes are on the crystal's structure and ground state.", "Few compounds of Pa have been made, so a missing competing phase is likelier than usual.", "DFT can miss strong correlation in the 5f bands of protactinium, so the real states at the Fermi level may be quite different."], "structure": {"cell": {"a": 5.486, "b": 10.871, "c": 4.094}, "sites": [["Pa", "4g", 0.1972, 0.3654, 0], ["Be", "2b", 0, 0, 0.5], ["B", "4h", 0.0241, 0.1852, 0.5], ["B", "4h", 0.1303, 0.5368, 0.5], ["B", "4h", 0.1602, 0.6971, 0.5], ["B", "8i", 0.1966, 0.111, 0.1982]], "relaxed_in": "r²SCAN", "starting_structure": "a calculated one from the Alexandria database"}, "values": {"mean_charges_e": {"Pa": 1.96, "Be": 1.57, "B": -0.55}, "charges_of_unlike_sites_e": {"B1": -0.55, "B2": -0.59, "B3": -0.45, "B4": -0.57}, "mean_basin_volumes_Å3": {"Pa": 18.2, "Be": 1.9, "B": 8.4}}, "ground_state": {"method": "r²SCAN", "program": "our DFT code", "energy_above_hull_meV_per_atom": 0, "magnetic_order": "none"}, "run_times": {"this_property": ["Our DFT code, r²SCAN single point with Bader charges (26 atoms, 378 k-points): 42 s on 16 vCPUs (Intel Xeon)."]}}